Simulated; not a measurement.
{"series": "The ions of Zr(NCO)X3, in the gas", "what_changes": "the ligand X", "about": "These values are gathered from the members' own records, and the series may have further members that aren't given here. A pair of members is compared in the methods that have both. The methods disagree on it if two put it in opposite orders, each by more than any stated margin, and it's otherwise too close to tell if one is within that margin. Signs are counted likewise. A percentage is null where the mean size is within the margin. Agreement between methods doesn't show that they're right.", "quantities": [{"quantity": "the vertical ionisation energy, in eV", "methods_and_checks": ["Single points in PySCF, in a triple-zeta basis with diffuse functions (quadruple zeta for CCSD(T)), on ωB97X-D3(BJ) structures, with a shared spin–orbit shift and, unless the value is vertical, zero-point energy. A member may never have been made. The check that follows covers only the members that are marked as within it. On 24 measured vertical ionisation energies of transition metals' compounds (d⁰ and d¹⁰ halides and oxides, metallocenes and two carbonyls), ωB97M-V is off by a mean of 0.22 eV (2.3%), which passes the limit of 5% that was set beforehand, as do its trends."], "members": [{"member": "ZrCl3(NCO) (X = Cl)", "ωB97M-V": 11.47, "PBE0-D3(BJ)": 11.12, "r²SCAN-D4": 10.8, "B2GP-PLYP-D3(BJ)": 11.57, "CCSD(T)": 11.5}, {"member": "Zr(NCO)(NMe2)3 (X = NMe2, dimethylamido)", "ωB97M-V": 8.2, "PBE0-D3(BJ)": 7.83, "r²SCAN-D4": 7.51, "B2GP-PLYP-D3(BJ)": 8.17}, {"member": "Zr(NCO)(OMe)3 (X = OMe, methoxo)", "ωB97M-V": 10.09, "PBE0-D3(BJ)": 9.51, "r²SCAN-D4": 9.02, "B2GP-PLYP-D3(BJ)": 10.18}], "agreement": {"margin": 0.05, "all methods": {"on_each_member's_sign": {"agree": 3, "disagree": 0}, "on_each_pair's_order": {"agree": 3, "disagree": 0}}, "PBE0-D3(BJ) against ωB97M-V": {"on_each_member's_sign": {"agree": 3, "disagree": 0}, "on_each_pair's_order": {"agree": 3, "disagree": 0}, "mean_difference": -0.433, "mean_absolute_difference_as_percent_of_the_mean_size": 4.4, "mean_absolute_difference_in_changes_between_members_as_percent_of_their_mean_size": 7.0}, "r²SCAN-D4 against ωB97M-V": {"on_each_member's_sign": {"agree": 3, "disagree": 0}, "on_each_pair's_order": {"agree": 3, "disagree": 0}, "mean_difference": -0.81, "mean_absolute_difference_as_percent_of_the_mean_size": 8.2, "mean_absolute_difference_in_changes_between_members_as_percent_of_their_mean_size": 12.2}, "B2GP-PLYP-D3(BJ) against ωB97M-V": {"on_each_member's_sign": {"agree": 3, "disagree": 0}, "on_each_pair's_order": {"agree": 3, "disagree": 0}, "mean_difference": 0.0533, "mean_absolute_difference_as_percent_of_the_mean_size": 0.7, "mean_absolute_difference_in_changes_between_members_as_percent_of_their_mean_size": 4.0}}}, {"quantity": "the adiabatic ionisation energy, in eV", "methods_and_checks": ["Single points in PySCF, in a triple-zeta basis with diffuse functions (quadruple zeta for CCSD(T)), on ωB97X-D3(BJ) structures, with a shared spin–orbit shift and, unless the value is vertical, zero-point energy. A member may never have been made. Each ion has the lowest form that any start reached. Other isomers weren't searched for, and may lie lower. The check that follows covers only the members that are marked as within it. On 23 measured adiabatic ionisation energies of transition metals' compounds (small oxides, carbonyls, Cp compounds and three monofluorides), ωB97M-V is off by a mean of 0.22 eV (2.9%), which passes the limit of 5% that was set beforehand, as do its trends."], "members": [{"member": "ZrCl3(NCO) (X = Cl)", "ωB97M-V": 10.95, "PBE0-D3(BJ)": 10.86, "r²SCAN-D4": 10.72, "B2GP-PLYP-D3(BJ)": 11.07, "CCSD(T)": 11.01}, {"member": "Zr(NCO)(NMe2)3 (X = NMe2, dimethylamido)", "ωB97M-V": 7.35, "PBE0-D3(BJ)": 7.11, "r²SCAN-D4": 6.99, "B2GP-PLYP-D3(BJ)": 7.3}, {"member": "Zr(NCO)(OMe)3 (X = OMe, methoxo)", "note": "In r²SCAN-D4 the adiabatic ionisation energy is above the vertical one, by up to 0.15 eV in electronic energy, which a method's own lowest structures and states couldn't give. These are single points on ωB97X-D3(BJ)'s, so at least one of the two values is poor there.", "ωB97M-V": 9.44, "PBE0-D3(BJ)": 9.26, "r²SCAN-D4": 9.1, "B2GP-PLYP-D3(BJ)": 9.5}], "agreement": {"margin": 0.05, "all methods": {"on_each_member's_sign": {"agree": 3, "disagree": 0}, "on_each_pair's_order": {"agree": 3, "disagree": 0}}, "PBE0-D3(BJ) against ωB97M-V": {"on_each_member's_sign": {"agree": 3, "disagree": 0}, "on_each_pair's_order": {"agree": 3, "disagree": 0}, "mean_difference": -0.17, "mean_absolute_difference_as_percent_of_the_mean_size": 1.8, "mean_absolute_difference_in_changes_between_members_as_percent_of_their_mean_size": 4.2}, "r²SCAN-D4 against ωB97M-V": {"on_each_member's_sign": {"agree": 3, "disagree": 0}, "on_each_pair's_order": {"agree": 3, "disagree": 0}, "mean_difference": -0.31, "mean_absolute_difference_as_percent_of_the_mean_size": 3.4, "mean_absolute_difference_in_changes_between_members_as_percent_of_their_mean_size": 3.6}, "B2GP-PLYP-D3(BJ) against ωB97M-V": {"on_each_member's_sign": {"agree": 3, "disagree": 0}, "on_each_pair's_order": {"agree": 3, "disagree": 0}, "mean_difference": 0.0433, "mean_absolute_difference_as_percent_of_the_mean_size": 0.8, "mean_absolute_difference_in_changes_between_members_as_percent_of_their_mean_size": 4.7}}}, {"quantity": "the adiabatic electron affinity, in eV", "methods_and_checks": ["Single points in PySCF, in a triple-zeta basis with diffuse functions (quadruple zeta for CCSD(T)), on ωB97X-D3(BJ) structures, with a shared spin–orbit shift and, unless the value is vertical, zero-point energy. A member may never have been made. Each ion has the lowest form that any start reached. Other isomers weren't searched for, and may lie lower. The check that follows covers only the members that are marked as within it. On 36 measured adiabatic electron affinities of transition metals' compounds (mostly oxides and carbonyls, with only two halides), ωB97M-V is off by a mean of 0.20 eV (9.8%), which passes the limit of 12% that was set beforehand, as do its trends."], "members": [{"member": "ZrCl3(NCO) (X = Cl)", "ωB97M-V": 1.71, "PBE0-D3(BJ)": 1.61, "r²SCAN-D4": 1.54, "B2GP-PLYP-D3(BJ)": 1.56, "CCSD(T)": 1.62}, {"member": "Zr(NCO)(NMe2)3 (X = NMe2, dimethylamido)", "ωB97M-V": 0.04, "PBE0-D3(BJ)": 0.05, "r²SCAN-D4": 0.05, "B2GP-PLYP-D3(BJ)": -0.11}, {"member": "Zr(NCO)(OMe)3 (X = OMe, methoxo)", "ωB97M-V": 0.04, "PBE0-D3(BJ)": 0.05, "r²SCAN-D4": 0.13, "B2GP-PLYP-D3(BJ)": -0.04}], "agreement": {"margin": 0.05, "all methods": {"on_each_member's_sign": {"agree": 1, "disagree": 0, "too_close_to_tell": 2}, "on_each_pair's_order": {"agree": 2, "disagree": 0, "too_close_to_tell": 1}}, "PBE0-D3(BJ) against ωB97M-V": {"on_each_member's_sign": {"agree": 1, "disagree": 0, "too_close_to_tell": 2}, "on_each_pair's_order": {"agree": 2, "disagree": 0, "too_close_to_tell": 1}, "mean_difference": -0.0267, "mean_absolute_difference_as_percent_of_the_mean_size": 6.7, "mean_absolute_difference_in_changes_between_members_as_percent_of_their_mean_size": 6.6}, "r²SCAN-D4 against ωB97M-V": {"on_each_member's_sign": {"agree": 1, "disagree": 0, "too_close_to_tell": 2}, "on_each_pair's_order": {"agree": 2, "disagree": 0, "too_close_to_tell": 1}, "mean_difference": -0.0233, "mean_absolute_difference_as_percent_of_the_mean_size": 15.1, "mean_absolute_difference_in_changes_between_members_as_percent_of_their_mean_size": 15.6}, "B2GP-PLYP-D3(BJ) against ωB97M-V": {"on_each_member's_sign": {"agree": 1, "disagree": 0, "too_close_to_tell": 2}, "on_each_pair's_order": {"agree": 2, "disagree": 0, "too_close_to_tell": 1}, "mean_difference": -0.127, "mean_absolute_difference_as_percent_of_the_mean_size": 21.2, "mean_absolute_difference_in_changes_between_members_as_percent_of_their_mean_size": 4.2}}}, {"quantity": "the peak of the total cross section for ionisation by electrons, in Å²", "methods_and_checks": ["The binary-encounter-Bethe (BEB) model, on PySCF's Hartree–Fock orbitals with its threshold moved to DFT's ionisation energy, or on G₀W₀'s levels from ωB97X-D3(BJ). Both have core potentials beyond Ne. On 1 measured peak cross section of a transition metal's compound, BEB on Hartree–Fock's levels is off by 0.30 Å² (2.0%), but that is too few to judge."], "members": [{"member": "ZrCl3(NCO) (X = Cl)", "BEB on Hartree–Fock's levels": 16.0, "BEB on G₀W₀'s levels": 18.3}, {"member": "Zr(NCO)(NMe2)3 (X = NMe2, dimethylamido)", "BEB on Hartree–Fock's levels": 31.5, "BEB on G₀W₀'s levels": 35.5}, {"member": "Zr(NCO)(OMe)3 (X = OMe, methoxo)", "BEB on Hartree–Fock's levels": 20.4, "BEB on G₀W₀'s levels": 23.7}], "agreement": {"BEB on G₀W₀'s levels against BEB on Hartree–Fock's levels": {"on_each_member's_sign": {"agree": 3, "disagree": 0}, "on_each_pair's_order": {"agree": 3, "disagree": 0}, "mean_difference": 3.2, "mean_absolute_difference_as_percent_of_the_mean_size": 14.1, "mean_absolute_difference_in_changes_between_members_as_percent_of_their_mean_size": 11.0}}}, {"quantity": "the mean static electronic polarisability, in Å³", "methods_and_checks": ["ωB97M-V without its VV10 term, in PySCF, with all electrons in x2c-TZVPPall and diffuse functions. The polarisability is the electronic part alone, from the dipole in small static fields. The check that follows covers only the members that are marked as within it. On 16 measured polarisabilities (of hydrides, halides, three metallocenes and OsO4), ωB97M-V is off by a mean of 0.31 Å³ (3.6%), which passes the limit of 6% that was set beforehand, as do its trends."], "members": [{"member": "ZrCl3(NCO) (X = Cl)", "ωB97M-V": 15.9}, {"member": "Zr(NCO)(NMe2)3 (X = NMe2, dimethylamido)", "ωB97M-V": 25.7}, {"member": "Zr(NCO)(OMe)3 (X = OMe, methoxo)", "ωB97M-V": 17.6}]}]}